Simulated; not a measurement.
{"formula": "AgAlO2", "space_group": "Pna2_1", "property": "point defect", "of": {"defect": "interstitial Al"}, "method": {"name": "DD-RSH-CAM supercell at one k-point, with the atoms held where r²SCAN left them after a search in PBEsol, and corrected for its size", "program": "VASP 6.6.1, with our DFT code for the band gap and the permittivities, and pydefect 0.10.1 for the correction", "known_error": "This sort of defect wasn't checked systematically, but donors' levels deeper than 0.1 eV were 0.4 eV from measured ones on average, and anion vacancies' 0.2 eV."}, "notes": ["Charges from +3 to +1 were calculated, in a supercell of 64 atoms whose images lie 10.3 Å apart. There, at one mean-value k-point, away from Γ, VASP relaxed six defect structures with PBEsol, and then, with r²SCAN, the best at each charge that the defect held. A relaxation stops, often at its first step in the second functional, once it is predicted to gain under 4 meV more in the first or 8 meV in the second, and that gain is counted. One that runs out of steps may have up to 50 meV left. The size correction (after Kumagai and Oba) uses a static permittivity of 7.6 to 9.8 by axis.", "Only its likeliest places were calculated, so a lower one may have been missed.", "The remaining notes are on the crystal's structure and ground state.", "A real form can lie above another if it is made at high pressure or temperature. DFT can also misrank two forms, as r²SCAN puts rutile above anatase, and hcp Co above bcc.", "r²SCAN puts Cu's and Ag's filled d levels too high, so such a compound's gap is typically 0.8 to 1.5 eV too narrow, and can close."], "caution": "Some of these results are doubtful; see the notes after them.", "structure": {"cell": {"a": 5.395, "b": 6.97, "c": 5.417}, "sites": [["Ag", "4a", 0.053, 0.135, 0], ["Al", "4a", 0.0643, 0.6245, -0.0002], ["O", "4a", 0.0313, 0.5682, 0.3145], ["O", "4a", 0.1217, 0.1735, 0.4355]], "relaxed_in": "r²SCAN", "starting_structure": "a measured one from the Crystallography Open Database"}, "values": {"stable_charges": null, "transition_levels": null}, "ground_state": {"method": "r²SCAN", "program": "our DFT code", "energy_above_hull_meV_per_atom": 83, "magnetic_order": "none"}, "notes_on_the_results": {"notes": ["VASP then ran DD-RSH-CAM on two of the defect's structures and on the perfect cell, with the atoms held. Those are the states that were stable in r²SCAN or might become so, and the hybrid hasn't tested any other charge. The valence-band top is the perfect cell's highest level, moved by r²SCAN's step from its k-point to the true top, and the gap of 3.9 eV is DD-RSH-CAM's by our DFT code. DD-RSH-CAM's share of exact exchange falls from 100% at short range to 26% at long range, which is the inverse of the crystal's electronic permittivity, and is half way between at 0.3 Å.", "Its levels in DD-RSH-CAM aren't settled, since at a charge of +2 a carrier has a wide orbital, which in so small a cell gains up to 0.5 eV too much by exchange with itself.", "Counting from the valence-band top, the study from r²SCAN's energies, in HSE06's gap of 2.4 eV, has (+3/+2) not settled; (+2/+1) not settled; (+1/0) not settled. Not all of that study's levels are settled.", "These further numbers aren't settled. By DD-RSH-CAM's own states, at +3 and +2, (+3/+2) lies 1.24 eV below the conduction-band bottom. The energy of so spread an electron depends on the cell. At its one k-point, the perfect crystal's lowest empty level lies 0.59 eV above the conduction-band bottom, and the electron gains up to 0.49 eV by exchange with itself.", "The remaining notes are on the crystal's structure and ground state.", "The crystal lies 83 meV per atom above another structure of this formula, a measured one (COD 1509232) in space group P6_3/mmc."]}, "run_times": {"this_property": ["Our DFT code, r²SCAN DFPT permittivity and Born charges with their ground state (16 atoms, 96 k-points, further k-points of its own for the field's response): 37 s on 16 vCPUs (AMD EPYC).", "Our DFT code, RPA@r²SCAN dielectric matrix at one q-point with its ground state (16 atoms, 2 k-points, 850 empty bands, 150 eV screening cutoff): 13 s on 16 vCPUs (AMD EPYC).", "Our DFT code, DD-RSH-CAM single point (16 atoms, 90 k-points): 1.7 min on 16 vCPUs (AMD EPYC).", "Our DFT code, r²SCAN single point (16 atoms, 54 k-points): 9 s on 4 vCPUs (AMD EPYC).", "Our DFT code, HSE06 single point (16 atoms, 90 k-points): 58 s on 16 vCPUs (AMD EPYC).", "Our DFT code, r²SCAN single point with band energies (16 atoms, 108 k-points, bands at 4 k-points): 19 s on 4 vCPUs (AMD EPYC).", "Our DFT code, r²SCAN DFPT Γ-point phonons, permittivity and Born charges with their ground state (16 atoms, 96 k-points, further k-points of its own for the field's response): 84 s on 16 vCPUs (AMD EPYC).", "pydefect, finite-size charge corrections, 9 runs: 2 to 3 s each on 4 vCPUs, summing to 20 s.", "Its runs, timed or not, include those on the perfect crystal, and the semilocal search for the defect's structures."]}}